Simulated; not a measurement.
{"formula": "SnS2", "space_group": "Ibam", "property": "orbital make-up of the electronic states", "method": {"name": "r²SCAN+rVV10, with Löwdin's projections of the states", "program": "our DFT code", "known_error": "In our tests on 61 crystals, our DFT code and VASP agreed within 0.05 eV on a centre and 1 point on a share nine times in ten, but another choice of orbitals often changes a share by 10 to 60% of itself, and typically moves a centre by 0.1 eV, or by 0.3 for an early metal's d and 0.7 for a metal's p."}, "notes": ["Our DFT code projects the states on free atoms' orbitals, made orthogonal by Löwdin's method, and our own script averages over energy, so counts and shares are approximate.", "A shell's centre is the mean energy of the middle 80% of its filled states, over all its element's atoms, and its marks are the means around their 10% and 90% points. Its count includes its share of the bonds, so a formally empty shell has one too.", "Energies are from the valence-band top, and states are counted down to −17 eV. A shell may have gaps between its marks, so its centre is a mean and needn't be a level. Weight in a distant band can pull a mark far out, and the centre too.", "The shares of the highest filled and the lowest empty state are means over any states that are degenerate with them. Those within 0.3 eV can differ, since a flatter band nearby can outweigh that state.", "The rest of the states lies in shells that aren't named, such as most elements' outer s, or in no orbital, as between the atoms.", "These states are calculated without spin–orbit coupling, which would split Sn 5p.", "The remaining notes are on the crystal's structure and ground state.", "The gap in r²SCAN+rVV10 is typically 20 to 30% too narrow, by our tests."], "caution": "The crystal's structure or ground state is in some doubt; see the notes after the results.", "structure": {"cell": {"a": 6.323, "b": 8.541, "c": 6.447}, "sites": [["Sn", "4a", 0, 0, 0.25], ["S", "8j", 0.2159, 0.1381, 0]], "relaxed_in": "r²SCAN+rVV10", "starting_structure": "a calculated one from the Open Quantum Materials Database"}, "values": {"filled_shells": {"Sn 5s": {"electrons_per_atom": 1.2, "centre_eV": -7.74, "lower_mark_eV": -13.4, "upper_mark_eV": -5.2}, "Sn 5p": {"electrons_per_atom": 1.9, "centre_eV": null, "lower_mark_eV": null, "upper_mark_eV": -1.7}, "S 3p": {"electrons_per_atom": 4.6, "centre_eV": -1.8, "lower_mark_eV": -4.8, "upper_mark_eV": -0.3}}, "shares_within_0.3_eV_of_the_valence_band_top_percent": {"S 3p": 98, "Sn 5p": 1, "the rest": 2}, "shares_within_0.3_eV_of_the_conduction_band_bottom_percent": {"S 3p": 50, "Sn 5s": 39, "Sn 5p": 4, "the rest": 8}, "shares_of_the_highest_filled_state_percent": {"S 3p": 98, "the rest": 2}, "shares_of_the_lowest_empty_state_percent": {"S 3p": 44, "Sn 5s": 40, "the rest": 16}}, "ground_state": {"method": "r²SCAN+rVV10", "program": "our DFT code", "energy_above_hull_meV_per_atom": 157, "magnetic_order": "none"}, "notes_on_the_results": {"notes": ["Part of Sn 5p lies far down, among the s bands, which pull its lower mark down to −12.4 eV, and can pull its centre too, which comes out at −5.42 eV, so neither is given as a value.", "The remaining notes are on the crystal's structure and ground state.", "The crystal's relaxation moved far from the starting structure.", "The crystal lies 157 meV per atom above another structure of this formula, a measured one (COD 7038079) in space group P-3m1."]}, "run_times": {"this_property": ["Our DFT code, r²SCAN+rVV10 single point with density of states (6 atoms, 6×6×6 k-mesh, 12×12×12 k-mesh for the density of states): 15 s on 16 vCPUs (Intel Xeon)."]}}